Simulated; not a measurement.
{"formula": "Sc2TeO6", "space_group": "P4_2/mnm", "property": "point defect", "of": {"defect": "O vacancy", "site": ["O", "4f", 0.2889, 0.2889, 0]}, "method": {"name": "HSE06 supercell at one k-point, with the atoms held where r²SCAN left them after a search in PBEsol, and corrected for its size", "program": "VASP 6.6.1, with our DFT code for the band gap and the permittivities, and pydefect 0.10.1 for the correction", "known_error": "Seven anion vacancies' levels were 0.5 eV from measured ones on average."}, "notes": ["VASP then ran HSE06 on three of the defect's structures and on the perfect cell, with the atoms held. Those are the states that were stable in r²SCAN or might become so, and the hybrid hasn't tested any other charge. The valence-band top is the perfect cell's highest level, moved by r²SCAN's step from its k-point to the true top, and the gap of 4.3 eV is HSE06's by our DFT code. These values leave out spin–orbit coupling, which hardly changes the ground state's gap.", "The remaining notes are on the crystal's structure and ground state.", "The gap in r²SCAN is typically 20 to 30% too narrow, by our tests."], "caution": "Some of these results are doubtful; see the notes after them.", "structure": {"cell": {"a": 4.739, "c": 9.46}, "sites": [["Sc", "4e", 0, 0, 0.3351], ["Te", "2a", 0, 0, 0], ["O", "4f", 0.2889, 0.2889, 0], ["O", "8j", 0.3117, 0.3117, 0.3463]], "relaxed_in": "r²SCAN", "starting_structure": "a calculated one from the Alexandria database"}, "values": {"host_band_gap_eV": 4.35, "stable_charges": [2, 0], "further_charges_may_be_stable": true, "transition_levels": [{"charges": "+2/0", "above_valence_band_eV": 1.87, "below_conduction_band_eV": 2.47}]}, "ground_state": {"method": "r²SCAN", "program": "our DFT code", "energy_above_hull_meV_per_atom": 11, "magnetic_order": "none"}, "notes_on_the_results": {"notes": ["Charges from +2 to 0 were calculated, in a supercell of 72 atoms whose images lie 9.5 Å apart. There, at one mean-value k-point, away from Γ, VASP relaxed seven defect structures with PBEsol, and then, with r²SCAN, the best at each charge that the defect held. A relaxation stops, often at its first step in the second functional, once it is predicted to gain under 4 meV more in the first or 8 meV in the second, and that gain is counted. One that runs out of steps may have up to 50 meV left. The size correction (after Kumagai and Oba) uses a static permittivity of 14.7 to 15.6 by axis. Of two sites it is on the one that is lowest at a charge of +2, by 0.17 eV in PBEsol. Its other charges were started only there, and on another site its levels may differ.", "As the Fermi level rises through the gap, the defect's charge goes from +2 to 0. (+2/0) lies 1.87 eV above the valence-band top and 2.47 eV below the conduction-band bottom. It takes more than one electron at once, but there the charge +1 lies 0.01 eV higher, so near that a negative U isn't shown. No negative state was found to be stable in the gap.", "Counting from the valence-band top, the study from r²SCAN's energies, in the same gap, has (+2/+1) at 1.82 eV; (+1/0) at 1.83 eV.", "At a charge of +2, its nearest Te (at first 1.94 Å away) moves about 0.25 Å outwards, and its 2 nearest Sc (at first 2.11 Å away) move about 0.25 Å outwards. At a charge of 0, its nearest Te (at first 1.94 Å away) moves about 0.15 Å inwards, and its 2 nearest Sc (at first 2.11 Å away) move about 0.25 Å outwards.", "At a charge of 0, HSE06 leaves a force of 0.8 eV/Å, net of any in the perfect cell, on an atom, so that state might gain up to some tenths of an eV by relaxing.", "No run was made at a negative charge, since the search stops where PBEsol shows no level of the defect's own for more electrons, so such a state isn't ruled out.", "HSE06 often makes so wide a gap too narrow, by a few tenths of an eV or, in the widest, by over 2 eV, so levels may lie further from one edge or both than is given, and one just inside the true gap may be missed.", "The remaining notes are on the crystal's structure and ground state.", "The crystal lies 11 meV per atom above another structure of this formula, one from the Materials Project in space group P321."]}, "run_times": {"this_property": ["Our DFT code, r²SCAN single point (18 atoms, 75 k-points): 12 s on 4 vCPUs (Intel Xeon).", "Our DFT code, HSE06 single point with band energies (18 atoms, 32 k-points, bands at 1 k-point): 21 s on 16 vCPUs (AMD EPYC).", "Our DFT code, r²SCAN single point with band energies (18 atoms, 108 k-points, bands at 4 k-points): 21 s on 4 vCPUs (Intel Xeon).", "Our DFT code, r²SCAN DFPT Γ-point phonons, permittivity and Born charges with their ground state (18 atoms, 75 k-points, further k-points of its own for the field's response): 21 s on 16 vCPUs (AMD EPYC).", "pydefect, finite-size charge corrections, 9 runs: 2 s each on 4 vCPUs, summing to 18 s.", "Its runs, timed or not, include those on the perfect crystal, and the semilocal search for the defect's structures."]}}